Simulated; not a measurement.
{"material": "amorphous SiO₂/largely crystalline HfO₂ with an oxide layer of 50% La and 50% Nb", "family": "dipole layers between amorphous silica and largely crystalline hafnia", "design": {"dopant": "La", "codopant": "Nb", "share": 50}, "added_cations_1e14_per_cm2": {"La": 3.63, "Nb": 3.63}, "method": "Learned potentials made this structure. NEP89 quenched the two films, and PET-MAD relaxed them, and then, with every mass set to 25 u, melted the middle of the stack at 5000 K, held it at 3200 K for 4.5 ps, cooled it to 1400 K in 9 ps and then to 100 K, and relaxed it. r²SCAN at 500 eV (PAW, Γ point, dipole correction) then relaxed it for up to 12 steps, towards 0.12 eV/Å. Atoms tagged 0 stayed where the potentials put them, and those tagged 2 moved as one body. The undoped stacks' and crystalline oxides' values were calculated beforehand in the DFT code, with the same PAW files. A threshold shift is the vacuum step of a blank, which is the same stack with a layer of HfO₂, less this stack's.", "check_against_measurements": "This method missed its check: for six elements, differences between mean shifts were 0.32 V off, where 0.25 was allowed and predicting no change gives 0.44. That supports a large change's direction, and not its size. The other quantities are unchecked. No measured shift was compared for Nb.", "limits": "There is no silicon channel, gate metal or fixed charge, and the layer was put at the interface by hand. The potentials have no explicit long-range electrostatics. PET-MAD's energies favour large dipoles more than r²SCAN's do, so it probably exaggerates differences between layers. The slab's free faces can set its gap. The melt's height is fixed by an assumed volume for each oxide, which the added thickness mostly repeats.", "note": "This is one small glass. Its step scatters from glass to glass by 0.6 to 1.2 V, depending on the layer, so only the mean of many is a prediction. A state's shares are as the DFT code divides it among the atoms, and another division would give other shares.", "zero_of_the_shifts": "The blank only adds HfO₂ to HfO₂, which should shift nothing, yet its vacuum step lies 0.26 ± 0.05 V from that of the stack with no layer, for an unknown cause. So the zero of these shifts is unsure by about that much, and those from the blank were mostly more negative than the measured ones.", "threshold_shift_of_all_cells_V": {"mean": -0.347, "standard_error": 0.067, "cells": 127, "mean_from_the_stack_with_no_layer": -0.077}, "r2SCAN": {"vacuum_step_hafnia_less_silica_eV": -1.245, "slab_gap_eV": 3.616, "highest_filled_state_shares": {"O": 0.94, "Si": 0.03, "Hf": 0.0, "La": 0.02, "Nb": 0.01}, "lowest_empty_state_shares": {"O": 0.32, "Si": 0.0, "Hf": 0.06, "La": 0.01, "Nb": 0.61}, "threshold_shift_V": -0.363, "largest_force_left_eV_per_angstrom": 0.09, "dopants": {"La": {"effective_coordination_number": 6.07, "oxygen_bond_angstrom": 2.474, "share_of_its_oxygens_on_Si": 0.46, "share_of_its_oxygens_on_Hf": 0.38}, "Nb": {"effective_coordination_number": 4.84, "oxygen_bond_angstrom": 1.943, "share_of_its_oxygens_on_Si": 0.11, "share_of_its_oxygens_on_Hf": 0.56}}, "Si_O_Si_bridges": 40, "oxygens_on_one_Si": 15, "O_O_bonds": 0}, "structure_from_the_learned_potentials": {"cell_angstrom": [10.5, 10.5, 29.0], "elements": "O O O Si O Si O Si O O O Si Si O Si O Si O O Si O O O Si Si O O O Si Si O Si O Si O Si O Si O Si O O Si O Si O O O O Si O O O O O O O O O O Si O Si O Si O O O O O Si O Hf Hf O Hf O O O O O O Hf O Hf Hf O Hf O Hf O O O O O Hf Hf Hf O O Hf O Hf O O O O Hf Hf O O O Hf O O O Hf O O Hf O O O Hf O O O O O O Hf O Hf O O O Hf O O Hf O O Hf O La O O O O Nb Nb O O La La O O O O O O O Nb Nb O O La O", "tags": "111010011010001111101001000000111001010101100100101101010011110010001110222112122122121111221112111212121121212122121122212221212111212212121221111111111111111111111111", "positions_angstrom": [[2.194, 5.533, 9.556], [3.529, 1.522, 11.723], [4.424, 0.289, 9.617], [3.048, 6.274, 8.339], [5.569, 5.63, 9.518], [3.704, 4.766, 5.874], [3.866, 1.414, 7.384], [4.701, 0.588, 11.175], [3.533, 6.892, 14.321], [5.513, 8.206, 5.259], [0.107, 5.131, 11.26], [8.765, 9.824, 6.192], [5.03, 0.634, 8.201], [2.208, 0.648, 5.435], [5.546, 9.016, 13.104], [6.25, 1.045, 11.362], [5.674, 7.186, 8.911], [6.528, 8.149, 9.828], [8.306, 1.729, 9.788], [8.962, 6.721, 6.383], [4.751, 5.007, 13.067], [8.94, 5.704, 7.663], [10.147, 10.12, 5.347], [4.145, 6.465, 12.856], [7.987, 1.631, 8.178], [7.657, 6.452, 5.412], [0.04, 3.918, 8.82], [5.44, 9.821, 7.31], [5.764, 9.775, 5.702], [8.961, 4.293, 8.459], [5.434, 7.446, 12.741], [1.196, 5.869, 15.398], [9.868, 8.72, 9.359], [3.611, 1.467, 5.784], [2.461, 5.691, 5.271], [6.707, 4.962, 10.426], [8.666, 0.412, 7.382], [0.011, 6.077, 12.602], [1.766, 6.825, 7.518], [0.809, 9.066, 8.926], [6.324, 6.992, 7.456], [8.089, 4.561, 9.716], [2.248, 2.404, 12.234], [6.371, 1.542, 8.251], [6.106, 6.777, 5.851], [1.893, 8.879, 10.139], [8.414, 3.063, 7.529], [5.112, 5.533, 5.448], [0.434, 7.548, 11.93], [1.471, 6.856, 5.909], [4.692, 9.678, 11.909], [9.29, 10.226, 11.977], [4.819, 0.511, 5.107], [2.624, 2.955, 13.683], [8.879, 8.308, 6.788], [1.853, 3.298, 10.907], [3.632, 4.993, 7.494], [3.628, 3.132, 5.461], [3.046, 6.938, 11.723], [7.167, 5.956, 11.563], [1.946, 8.165, 11.719], [6.401, 3.491, 11.09], [1.202, 9.896, 5.854], [1.726, 8.403, 5.374], [7.393, 2.148, 11.086], [1.096, 9.805, 7.458], [4.09, 7.516, 8.537], [7.354, 10.024, 5.375], [0.942, 9.395, 17.973], [10.4, 5.279, 16.194], [1.056, 4.464, 10.093], [10.402, 6.494, 5.641], [3.919, 9.512, 23.459], [9.176, 9.508, 23.471], [5.066, 0.76, 23.893], [7.778, 9.349, 19.649], [9.07, 0.248, 17.078], [0.14, 2.508, 22.074], [1.338, 7.483, 15.841], [5.391, 6.011, 22.074], [5.062, 4.262, 23.888], [3.811, 7.777, 19.979], [3.915, 6.009, 23.458], [7.922, 2.508, 21.888], [8.012, 2.715, 19.739], [1.257, 0.76, 22.356], [9.267, 4.31, 20.103], [2.951, 8.82, 14.958], [6.619, 1.14, 16.395], [0.184, 4.264, 18.521], [0.142, 9.509, 22.076], [7.917, 6.011, 21.887], [4.288, 2.41, 18.436], [9.206, 8.042, 19.34], [6.674, 4.304, 20.218], [1.252, 7.758, 22.352], [8.187, 5.827, 16.479], [2.722, 2.613, 19.694], [6.671, 7.732, 20.21], [2.626, 0.764, 23.831], [4.957, 8.192, 18.385], [10.319, 7.754, 23.886], [8.007, 6.007, 19.763], [5.061, 7.76, 23.889], [6.454, 6.258, 15.41], [9.336, 5.846, 18.245], [7.88, 0.76, 23.849], [4.425, 5.992, 15.989], [3.916, 2.509, 23.461], [7.34, 0.794, 20.103], [2.665, 6.006, 21.869], [1.389, 6.023, 18.298], [1.253, 4.258, 22.354], [2.671, 9.52, 21.871], [1.698, 2.985, 18.025], [5.397, 9.512, 22.079], [2.324, 9.436, 19.67], [3.975, 4.325, 19.935], [2.622, 4.261, 23.827], [9.174, 2.505, 23.471], [0.137, 6.006, 22.071], [1.345, 7.715, 20.23], [7.876, 7.76, 23.844], [6.507, 4.26, 22.37], [10.319, 4.256, 23.888], [1.432, 4.236, 20.221], [2.669, 2.507, 21.87], [9.325, 2.692, 18.124], [2.623, 7.762, 23.821], [1.748, 0.823, 20.184], [0.078, 7.548, 17.778], [2.317, 10.499, 15.854], [9.171, 6.006, 23.47], [4.148, 7.958, 16.56], [7.876, 4.259, 23.844], [7.926, 9.517, 21.888], [2.8, 6.062, 19.753], [10.323, 0.757, 23.891], [6.71, 9.115, 17.98], [6.511, 0.761, 22.373], [6.887, 5.752, 18.068], [5.396, 2.51, 22.08], [6.506, 7.761, 22.371], [4.325, 6.005, 18.132], [2.914, 2.593, 15.879], [6.87, 2.99, 18.112], [2.541, 5.047, 15.857], [4.926, 4.071, 16.525], [10.244, 10.086, 14.616], [8.124, 2.101, 16.469], [9.679, 0.972, 13.145], [8.425, 2.374, 12.316], [7.132, 9.259, 13.241], [8.286, 8.122, 11.302], [7.037, 4.736, 13.488], [8.485, 1.386, 14.7], [8.989, 7.719, 16.444], [0.49, 1.932, 15.921], [3.894, 9.835, 18.581], [1.05, 5.691, 13.778], [0.852, 1.534, 12.516], [7.989, 3.917, 15.715], [5.282, 4.053, 18.422], [0.379, 0.185, 16.268], [4.854, 9.45, 14.508], [9.04, 6.234, 13.209], [7.477, 9.518, 15.65], [2.256, 9.045, 13.041]]}, "structure_after_r2SCAN": {"cell_angstrom": [10.5, 10.5, 29.0], "elements": "O O O Si O Si O Si O O O Si Si O Si O Si O O Si O O O Si Si O O O Si Si O Si O Si O Si O Si O Si O O Si O Si O O O O Si O O O O O O O O O O Si O Si O Si O O O O O Si O Hf Hf O Hf O O O O O O Hf O Hf Hf O Hf O Hf O O O O O Hf Hf Hf O O Hf O Hf O O O O Hf Hf O O O Hf O O O Hf O O Hf O O O Hf O O O O O O Hf O Hf O O O Hf O O Hf O O Hf O La O O O O Nb Nb O O La La O O O O O O O Nb Nb O O La O", "tags": "111010011010001111101001000000111001010101100100101101010011110010001110222112122122121111221112111212121121212122121122212221212111212212121221111111111111111111111111", "positions_angstrom": [[2.189, 5.545, 9.547], [3.494, 1.536, 11.739], [4.398, 0.334, 9.608], [3.048, 6.274, 8.339], [5.553, 5.649, 9.472], [3.704, 4.766, 5.874], [3.866, 1.414, 7.384], [4.661, 0.616, 11.165], [3.458, 7.038, 14.241], [5.513, 8.206, 5.259], [0.104, 5.136, 11.236], [8.765, 9.824, 6.192], [5.03, 0.634, 8.201], [2.208, 0.648, 5.435], [5.479, 9.013, 13.023], [6.206, 1.085, 11.383], [5.664, 7.208, 8.899], [6.509, 8.19, 9.795], [8.284, 1.739, 9.787], [8.962, 6.721, 6.383], [4.627, 5.052, 13.083], [8.94, 5.704, 7.663], [10.147, 10.12, 5.347], [4.051, 6.511, 12.804], [7.987, 1.631, 8.178], [7.657, 6.452, 5.412], [0.04, 3.918, 8.82], [5.44, 9.821, 7.31], [5.764, 9.775, 5.702], [8.961, 4.293, 8.459], [5.36, 7.453, 12.648], [1.145, 6.011, 15.328], [9.83, 8.779, 9.338], [3.611, 1.467, 5.784], [2.461, 5.691, 5.271], [6.684, 4.974, 10.373], [8.666, 0.412, 7.382], [-0.031, 6.109, 12.549], [1.766, 6.825, 7.518], [0.773, 9.108, 8.917], [6.324, 6.992, 7.456], [8.084, 4.565, 9.715], [2.206, 2.438, 12.177], [6.371, 1.542, 8.251], [6.106, 6.777, 5.851], [1.855, 8.923, 10.114], [8.414, 3.063, 7.529], [5.112, 5.533, 5.448], [0.354, 7.583, 11.856], [1.471, 6.856, 5.909], [4.635, 9.68, 11.834], [9.147, 10.366, 11.904], [4.819, 0.511, 5.107], [2.544, 3.053, 13.603], [8.879, 8.308, 6.788], [1.868, 3.306, 10.829], [3.632, 4.993, 7.494], [3.628, 3.132, 5.461], [2.957, 6.979, 11.675], [7.12, 5.972, 11.511], [1.872, 8.21, 11.672], [6.311, 3.507, 10.989], [1.202, 9.896, 5.854], [1.726, 8.403, 5.374], [7.333, 2.19, 11.047], [1.096, 9.805, 7.458], [4.09, 7.516, 8.537], [7.354, 10.024, 5.375], [0.802, 9.64, 17.813], [10.341, 5.377, 16.083], [1.052, 4.48, 10.067], [10.402, 6.494, 5.641], [3.678, 9.783, 23.251], [8.935, 9.778, 23.264], [4.825, 1.03, 23.685], [7.602, 9.627, 19.437], [8.967, 0.46, 16.973], [-0.101, 2.778, 21.867], [1.243, 7.634, 15.735], [5.15, 6.282, 21.866], [4.821, 4.533, 23.681], [3.592, 8.02, 19.809], [3.674, 6.279, 23.251], [7.681, 2.778, 21.68], [7.87, 2.973, 19.562], [1.016, 1.03, 22.149], [9.082, 4.588, 19.912], [2.856, 8.956, 14.878], [6.491, 1.338, 16.249], [0.039, 4.476, 18.313], [-0.098, 9.78, 21.868], [7.676, 6.282, 21.68], [4.187, 2.622, 18.352], [8.986, 8.243, 19.197], [6.47, 4.549, 20.014], [1.011, 8.029, 22.145], [8.123, 6.035, 16.296], [2.561, 2.846, 19.524], [6.435, 8.031, 19.994], [2.385, 1.035, 23.624], [4.823, 8.444, 18.275], [10.078, 8.024, 23.679], [7.877, 6.304, 19.555], [4.821, 8.03, 23.682], [6.397, 6.419, 15.249], [9.244, 6.09, 18.073], [7.639, 1.03, 23.642], [4.389, 6.16, 15.877], [3.676, 2.779, 23.253], [7.161, 1.056, 19.898], [2.424, 6.276, 21.662], [1.288, 6.236, 18.115], [1.012, 4.528, 22.146], [2.43, 9.791, 21.664], [1.587, 3.211, 17.842], [5.156, 9.783, 21.872], [2.159, 9.689, 19.488], [3.796, 4.544, 19.824], [2.381, 4.531, 23.62], [8.933, 2.776, 23.263], [-0.104, 6.277, 21.863], [1.116, 7.975, 19.989], [7.636, 8.031, 23.637], [6.266, 4.531, 22.162], [10.078, 4.527, 23.681], [1.244, 4.47, 20.025], [2.428, 2.778, 21.663], [9.225, 2.87, 17.998], [2.382, 8.032, 23.614], [1.544, 1.072, 19.988], [-0.02, 7.77, 17.685], [2.211, 10.662, 15.72], [8.93, 6.276, 23.262], [4.01, 8.11, 16.483], [7.635, 4.529, 23.636], [7.685, 9.788, 21.681], [2.655, 6.274, 19.574], [10.082, 1.027, 23.684], [6.562, 9.356, 17.776], [6.27, 1.031, 22.166], [6.801, 6.01, 17.88], [5.155, 2.78, 21.873], [6.266, 8.031, 22.163], [4.259, 6.176, 18.041], [2.863, 2.767, 15.79], [6.767, 3.226, 17.93], [2.499, 5.22, 15.794], [4.859, 4.254, 16.409], [10.118, 10.212, 14.506], [8.0, 2.284, 16.355], [9.604, 1.096, 13.059], [8.353, 2.515, 12.261], [7.064, 9.263, 13.146], [8.258, 8.168, 11.266], [6.942, 4.756, 13.419], [8.379, 1.542, 14.59], [8.925, 7.928, 16.299], [0.401, 2.115, 15.752], [3.767, 10.098, 18.445], [1.039, 5.791, 13.711], [0.799, 1.588, 12.416], [7.946, 4.093, 15.585], [5.152, 4.281, 18.331], [0.274, 0.38, 16.129], [4.796, 9.506, 14.413], [9.002, 6.243, 13.169], [7.401, 9.706, 15.494], [2.154, 9.127, 12.965]]}, "run_times": ["melt and quench of 2 cells with the learned potential PET-MAD, 64 runs (168 atoms): 2,417 to 5,120 s each on 4 vCPUs (AMD EPYC, Intel Xeon).", "r²SCAN relaxation, 127 runs (168 atoms): 125 to 1,059 s each on 16 vCPUs (AMD EPYC, Intel Xeon).", "HSE06 single point, 4 runs (168 atoms): 414 to 1,059 s each on 16 vCPUs (AMD EPYC, Intel Xeon)."]}